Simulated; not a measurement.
{"formula": "TaS4At", "space_group": "P-1", "property": "relaxed structure and formation energy", "method": {"name": "r²SCAN+rVV10", "program": "our DFT code", "known_error": "On crystals of molecules or chains in our tests, it missed measured formation enthalpies by 0.07 eV per atom and volumes by 3% on average."}, "notes": ["The values with spin–orbit coupling rest on a further run, with no atom moved. All the others leave it out. In our tests on six compounds, our DFT code and VASP differed by 0.01 eV per atom on average in the coupling's effect on the formation energy.", "The hull is built from a list of measured and predicted phases of these elements, in the same method. Most of those were relaxed by a learned potential and then loosely by DFT, which in a few left the potential's cell as it was.", "A label such as S1 counts that element's sites, in the structure's order.", "Nearly all the compounds of At from which the hull is built are copies of like elements' compounds, so a missing competing phase is likelier than usual.", "Spin–orbit coupling, left out unless a result names it, is strong in At. In our r²SCAN tests it raised four astatides' formation energies by 0.2 eV per At atom, lowered KAtF₄'s by as much, and narrowed the astatides' gaps by up to 0.9 eV.", "Astatine has no stable isotope, so this crystal is radioactive."], "caution": "Some of these results are doubtful; see the notes after them.", "structure": {"cell": {"a": 6.276, "b": 6.945, "c": 7.72, "alpha": 99.49, "beta": 103.21, "gamma": 100.92}, "sites": [["Ta", "2i", 0.25, 0.0006, 0.4996], ["S", "2i", 0.0232, 0.848, 0.6917], ["S", "2i", 0.0863, 0.296, 0.5872], ["S", "2i", 0.4126, 0.9484, 0.229], ["S", "2i", 0.4778, 0.7609, 0.6025], ["At", "2i", 0.2504, 0.474, 0.021]], "relaxed_in": "r²SCAN+rVV10", "before_relaxation": {"source": "a guess, made by putting other elements into another crystal's structure, with its cell estimated from like compounds, by learned potentials and a fit to DFT's volumes", "space_group": "P-1", "cell": {"a": 6.251, "b": 7.419, "c": 7.735, "alpha": 99.01, "beta": 102.07, "gamma": 101.72}, "sites": [["Ta", "2i", 0.25, 0.0003, 0.4998], ["S", "2i", 0.0186, 0.8628, 0.6958], ["S", "2i", 0.0857, 0.2794, 0.5717], ["S", "2i", 0.4166, 0.9442, 0.2306], ["S", "2i", 0.477, 0.7842, 0.6154], ["At", "2i", 0.2505, 0.48, 0.0204]]}}, "values": {"formation_energy_eV_per_atom": -0.597, "energy_above_hull_meV_per_atom": 46, "band_gap_eV": 0.0, "states_at_fermi_level_per_eV_per_atom": 0.03, "unenhanced_sommerfeld_coefficient_mJ_per_K2_per_mol_of_atoms": 0.08, "density_g_per_cm3": 5.49, "volume_Å3_per_atom": 26.16, "magnetic_order": "none", "formation_energy_with_spin_orbit_eV_per_atom": -0.584, "band_gap_with_spin_orbit_eV": 0.0, "states_at_fermi_level_with_spin_orbit_per_eV_per_atom": 0.04, "dimensions_of_bonding": 1, "is_polar": false, "nearest_neighbours_Å": {"S–S": 2.11, "Ta–S": 2.5, "At–At": 3.18}, "neighbours": {"Ta": "8 S (4 at 2.50, 3 at 2.53 and 1 at 2.54 Å) and 2 Ta at 3.14 Å", "S1": "1 S at 2.11 Å and 2 Ta at 2.50 Å", "S2": "1 S at 2.11 Å, 2 Ta at 2.53 Å and 1 At at 3.22 Å", "S3": "1 S at 2.11 Å, 2 Ta at 2.53 and 2.54 Å and 1 At at 3.27 Å", "S4": "1 S at 2.11 Å and 2 Ta at 2.50 Å", "At": "2 At at 3.18 Å and 2 S at 3.22 and 3.27 Å"}, "lowest_mixture_of_other_formulas": [{"formula": "TaS3", "space_group": "P2_1/m", "share_of_atoms": 0.667, "formation_energy_eV_per_atom": -0.964, "structure_is_from": "the Materials Project"}, {"formula": "At", "share_of_atoms": 0.167}, {"formula": "S", "share_of_atoms": 0.167}], "energy_above_that_mixture_meV_per_atom": 46}, "notes_on_the_results": {"notes": ["DFT reaches this structure both by itself and after a learned potential has taken the relaxation's first steps. No distortion of lower symmetry was looked for, except any that an order of spins or orbitals brings, so the crystal may be unstable against one.", "The states at the Fermi level are averaged over about 0.1 eV. Its bands overlap so little that this average may be what gives it most of them, so they and the Sommerfeld coefficient are only rough.", "Through its 8 S, Ta shares faces with 2 Ta. That count leaves out At.", "The strongest bonds, judged by their lengths, form chains, and the shortest contact between those is S–At at 3.22 Å.", "The formation energy is relative to bcc Ta, orthorhombic S₈ and solid At₂ (a calculated form, as the solid has never been made).", "Another structure of this formula, one built by analogy with a form of TaTe₄I, in space group P-1 too, is level with the crystal, and has nearly the same volume.", "The relaxed crystal is itself among the listed phases, one built by analogy with a form of TaS₄I.", "No lower state came from starting with parallel spins.", "It has no gap, as the valence and conduction bands overlap, by at least 0.10 eV.", "With spin–orbit coupling any gap is at most 0.02 eV.", "Its bands, in r²SCAN+rVV10, touch or overlap only slightly, and that functional can close a real gap."]}, "run_times": {"relaxation_and_ground_state": ["The learned potential PET-MAD, first guess at the structure, which DFT may not use (12 atoms): 10 s on 4 vCPUs (Intel Xeon).", "Our DFT code, r²SCAN+rVV10 single point, 7 runs (12 atoms): from 12 s (120 k-points, light settings) to 42 s (120 k-points, spin-polarised, light settings) on 16 vCPUs (Intel Xeon), summing to 3.7 min.", "Our DFT code, r²SCAN+rVV10 relaxation, unconverged (12 atoms, 60 k-points, 31 steps): 6.0 min on 16 vCPUs (Intel Xeon).", "Our DFT code, r²SCAN+rVV10 relaxation, 5 runs (12 atoms): from 58 s (36 k-points, 5 steps) to 9.9 min (120 k-points, 28 steps) on 16 vCPUs (Intel Xeon), summing to 19 min.", "Our DFT code, r²SCAN+rVV10 single point with band energies, 3 runs (12 atoms, 80 k-points): from 24 s (bands at 75 k-points) to 42 s (bands at 198 k-points) on 16 vCPUs (Intel Xeon), summing to 1.7 min.", "Our DFT code, r²SCAN+rVV10 single point with density of states (12 atoms, 75 k-points, 600-point k-mesh for the density of states): 52 s on 16 vCPUs (Intel Xeon).", "Our DFT code, r²SCAN+rVV10+SOC single point with density of states (12 atoms, 75 k-points, 600-point k-mesh for the density of states): 10 min on 16 vCPUs (Intel Xeon).", "Our DFT code, r²SCAN+rVV10+SOC single point with band energies, 2 runs (12 atoms, 75 k-points): 95 s (bands at 16 k-points) and 19 min (with a search for the band edges over many further k-points) on 16 vCPUs (Intel Xeon).", "Together these used 17 vCPU-hours."]}}